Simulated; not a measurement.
{"title": "Dissociative adsorption, on bare Al(111): WF₆ dissociates at its bond to F", "sort": "dissociative adsorption", "process": "Steps of this sort occur in chemical vapour and atomic layer deposition. These molecules and this surface are one of many combinations that were calculated for comparison, and need not be a working process.", "equation": "WF₆ → WF₅* + F*", "notation": "A star marks what is bound to the surface.", "surface": "bare Al(111)", "molecules": ["WF₆, tungsten hexafluoride"], "series": [{"series": "on several surfaces: WF₆ dissociates at its bond to F", "what_changes": "the surface", "here": "bare Al(111)"}, {"series": "on bare Al(111): MF₆ dissociates at its bond to F", "what_changes": "the central atom M", "here": "W"}, {"series": "on bare Al(111): WL₆ dissociates at its bond to L", "what_changes": "the ligand L", "here": "F"}, {"series": "on bare Al(111): WF₆ loses one F after another, the first as it arrives from the gas", "what_changes": "the number of ligands already lost", "here": 0}], "method": {"slab": "The slab was cut from the bulk crystal, with 4 atomic layers. The lowest 2 are held at the bulk's places. The cell has r²SCAN+rVV10's own lattice constants. For this record DFT relaxed all but the 32 held atoms of the slab's 64 (Al₆₄), in a periodic cell of 11.28 by 11.28 Å at 120° (1.10 nm²) that is 25 Å high.", "dft": "Plane-wave PAW DFT in our DFT code, with a cutoff of 570 eV (around which the plane waves fade out), a 3×3 mesh of k-points centred on Γ, Gaussian smearing of 0.2 eV and a dipole correction. Each gas is one molecule in a box, at the same cutoff. Structures were converged on r²SCAN+rVV10's own forces, to 0.03 eV/Å unless a doubt says otherwise, by our optimiser, in which a learned potential only chooses the next point. Each energy is then a single point with a search for lower electronic states, magnetic ones included. The values in rev-vdW-DF2 and RPBE are such single points on r²SCAN+rVV10's structures, and not those methods' own minima or saddles. RPBE has no dispersion term, so can put a state that dispersion binds, as it does a large adsorbed molecule, far too high.", "search": "Paths were searched with the potential PET-MAD (PET-MAD-S 1.6, learned from r²SCAN without spin), with D3(BJ) added. From 6 choices of reacting atoms it relaxed 255 poses with the bonds half made, tried to climb from 33 of them to saddles, and drove the bonds from 20 other starts, and found 30 paths, repeats included. The choices were of these sorts: over one Al atom; with the molecule's W brought to an Al atom bonded to nine Al, and its F to an Al atom bonded to nine Al; with only the ligand brought to an Al atom bonded to nine Al. A second learned potential made 175 further searches for saddles and relaxed 200 poses of the adsorbed gas. 7 of the lowest paths were then tried in DFT. The record gives one that runs downhill from the gas if there is one, and otherwise the lowest, preferring those without side reactions. Each saddle has a negative curvature in DFT, and was followed down on both sides. A lower path, or another reaction altogether, may exist. Any barrier between the gas and the path's start wasn't searched for in DFT.", "zero_point_terms": "They are harmonic, from the vibrations of 8 atoms at and around the reacting bonds, with all the others held. Each is for r²SCAN+rVV10's own states, and needn't suit a method whose value is between others.", "warnings": "The optimiser's points go through the program's interface for dynamics, which can warn of a trajectory's energy whenever the search jumps to an unrelated structure. A real change of electronic state at a given structure shows against its single point, and is then listed as a doubt."}, "known_errors": ["This sort of step missed our check against measurements. Against 10 barriers from the gas to the dissociation of H₂, CH₄ and NH₃ on elemental metals, derived from experiments, r²SCAN+rVV10 was off by 0.34 eV on average (55% of their mean size), and too low in 9. Of 24 differences over 0.3 eV between those cases, r²SCAN+rVV10 had the right sign in 24, and was off by 0.26 eV (35%) on average. Most of the references are for a rigid face, where ours relaxes. That of H₂ on Ru is on the way in from the gas, where ours is a later saddle. No precursor was checked.", "In 97 random steps of this kind, searched with one potential, a second search with twice the tries found a path more than 0.1 eV lower, or one with no barrier, in 16, where barriers averaged 0.9 eV. Three slower ones hadn't ended, and neither search can find a mechanism that wasn't among its routes.", "On our structures, mostly of non-metals, VASP's single points repeated 133 of r²SCAN+rVV10's barriers to 0.008 eV on average (1% of their mean size), and 159 reaction energies to 0.012 eV (1%). A finer k-mesh moved such values by under 0.01 eV on average (under 1%), and by 0.17 eV at most.", "Energies are electronic ones, extrapolated to no smearing, with no zero-point, thermal or entropy terms and no spin–orbit coupling. They hold for this slab and coverage, and the slab's size wasn't varied for this case."], "doubts": ["Some of these results are doubtful; see the notes after them."], "reacting_bonds": {"site_and_mechanism": "over one Al atom (as the search began, since a pair that it drew together doesn't meet on the path)", "bonds_to_break": ["W65–F66"], "pairs_that_the_search_drew_together": ["W65–Al51", "F66–Al51"]}, "outcome": "One saddle was found on the path.", "values": [{"quantity": "barrier, for a later part of the step", "definition": "The energy of the saddle less that of the adsorbed complex. The path itself starts 0.13 eV above the latter, and no barrier between those two was calculated. In rev-vdW-DF2, another of the path's saddles or minima gives a larger value, which is the one given.", "eV": {"r²SCAN+rVV10": 0.18, "rev-vdW-DF2": 0.07, "RPBE": 0.4}, "agreement": "The slab's 2 methods with dispersion span 0.11 eV, or 61% of r²SCAN+rVV10's value.", "zero_point_term_to_add_eV": {"r²SCAN+rVV10": 0.03}}, {"quantity": "saddle's energy from the gas, for a later part of the step", "definition": "The energy of the saddle less that of the reactants apart. It's negative where the saddle lies below the gas's level.", "eV": {"r²SCAN+rVV10": -1.42, "rev-vdW-DF2": -1.29, "RPBE": -0.01}, "agreement": "The slab's 2 methods with dispersion agree on the sign, and span 0.13 eV, or 9% of r²SCAN+rVV10's value.", "zero_point_term_to_add_eV": {"r²SCAN+rVV10": -0.02}}, {"quantity": "reverse barrier, for a part of the step", "definition": "The energy of the saddle less that of the path's end.", "eV": {"r²SCAN+rVV10": 0.17, "rev-vdW-DF2": 0.2, "RPBE": 0.3}, "agreement": "The slab's 2 methods with dispersion span 0.03 eV, or 18% of r²SCAN+rVV10's value.", "zero_point_term_to_add_eV": {"r²SCAN+rVV10": 0.01}}, {"quantity": "adsorption energy", "definition": "The energy of the adsorbed complex less that of the reactants apart. It's negative where the gas binds, before it reacts. Only places near the reacting sites were searched.", "eV": {"r²SCAN+rVV10": -1.6, "rev-vdW-DF2": -1.23, "RPBE": -0.41}, "agreement": "The slab's 2 methods with dispersion agree on the sign, and span 0.37 eV, or 23% of r²SCAN+rVV10's value. RPBE, without dispersion, has the same sign as r²SCAN+rVV10.", "zero_point_term_to_add_eV": {"r²SCAN+rVV10": -0.05}}, {"quantity": "reaction energy", "definition": "The energy of the path's end less that of the reactants apart. It's negative where the step releases energy. The product is the minimum in which this path ends, and may not be the lowest.", "eV": {"r²SCAN+rVV10": -1.59, "rev-vdW-DF2": -1.48, "RPBE": -0.3}, "agreement": "The slab's 2 methods with dispersion agree on the sign, and span 0.11 eV, or 7% of r²SCAN+rVV10's value. RPBE, without dispersion, has the same sign as r²SCAN+rVV10.", "zero_point_term_to_add_eV": {"r²SCAN+rVV10": -0.02}}], "notes": ["A separate search over sites and conformers found no product of this equation alone that lies more than 0.05 eV below this path's.", "No rate is given, since the barrier or the vibrations that were calculated don't support one."], "states": {"about": "All of these are r²SCAN+rVV10's, unless a key names another method. An atom's number is its place in the cell, and a bonded neighbour is any atom within about 1.3 times the sum of the covalent radii, which at a saddle can be a mere contact. Energies count from the surface before the step, with any arriving gas far away. An imaginary wavenumber is from DFT's curvature along a direction that the optimiser's model gave, so its size is a lower limit. Bader's charges are left out where their basins were doubtful, and on a slab with covalent bonds between like atoms, where their signs can mislead. Löwdin's are on another scale, and are too positive by the electrons that their orbitals miss, as their mean shows. Atoms' moments are Hirshfeld's. Where a molecule has no bound empty level, its LUMO is a state of its box. The dipole is the whole cell's, and is positive where its positive end is on top.", "in_order": [{"state": "the surface before the step", "is": "a minimum", "bonded_neighbours_Å": {"Al51": "9 Al at 2.82 to 2.83"}, "loewdin_charges_e": {"Al51": 0.05, "mean of all atoms": 0.05}, "work_function_eV": 4.14, "dipole_e_Å": 0.0}, {"state": "the arriving gas", "is": "a molecule of WF₆", "lengths_Å": {"W65–F66": 1.84}, "bonded_neighbours_Å": {"W65": "F71 1.84, F70 1.84, F69 1.84, F66 1.84, F67 1.84, F68 1.84", "F66": "W65 1.84"}, "bader_charges_e": {"W65": 3.51, "F66": -0.58}, "loewdin_charges_e": {"W65": 2.41, "F66": -0.36, "mean of all atoms": 0.04}, "homo_lumo_gap_eV": {"r²SCAN+rVV10": 5.94}}, {"state": "the adsorbed complex", "is": "a minimum off the path, the lowest that was found with the gas whole, which may lie at another site", "energy_eV": -1.6, "lengths_Å": {"W65–F66": 1.86, "F70–Al50": 1.84, "F67–Al51": 1.84}, "bonded_neighbours_Å": {"Al50": "F70 1.84, 9 Al at 2.80 to 2.95", "Al51": "F67 1.84, 9 Al at 2.79 to 2.94", "W65": "F68 1.84, F66 1.86, F69 1.87, F71 2.04, F67 2.08, F70 2.08", "F66": "W65 1.86", "F67": "Al51 1.84, W65 2.08", "F70": "Al50 1.84, W65 2.08"}, "loewdin_charges_e": {"Al50": 0.33, "Al51": 0.33, "W65": 2.02, "F66": -0.41, "F67": -0.47, "F70": -0.48, "mean of all atoms": 0.05}, "moments_muB": {"cell": 1.62, "Al50": 0.0, "Al51": 0.0, "W65": 1.29, "F66": 0.08, "F67": 0.04, "F70": 0.04}, "work_function_eV": 5.09, "dipole_e_Å": -0.6, "other_bonds_since_the_reactants": "Al50–F70, Al51–F67 and Al62–F71 formed"}, {"state": "the path's start", "is": "a minimum", "energy_eV": -1.47, "lengths_Å": {"W65–F66": 2.22, "W65–Al51": 2.54, "F66–Al51": 3.23}, "bonded_neighbours_Å": {"Al51": "W65 2.54, 9 Al at 2.63 to 2.98", "W65": "F71 1.88, F67 1.91, F68 2.08, F69 2.09, F70 2.18, F66 2.22, Al51 2.54, Al55 2.87, Al50 2.92, Al56 3.15, Al62 3.29", "F66": "Al62 1.79, W65 2.22"}, "loewdin_charges_e": {"Al51": -0.17, "W65": 1.69, "F66": -0.46, "mean of all atoms": 0.05}, "moments_muB": {"cell": 0.7, "Al51": 0.01, "W65": 0.58, "F66": 0.0}, "work_function_eV": 5.4, "dipole_e_Å": -0.81, "other_bonds_since_the_reactants": "Al50–W65, Al50–F69, Al55–W65, Al55–F68, Al56–W65, Al56–F70, Al62–W65 and Al62–F66 formed"}, {"state": "the saddle", "is": "a saddle", "energy_eV": -1.42, "lengths_Å": {"W65–F66": 2.6, "W65–Al51": 2.54, "F66–Al51": 3.16}, "imaginary_wavenumber_per_cm": 75, "bonded_neighbours_Å": {"Al51": "W65 2.54, 9 Al at 2.64 to 3.04", "W65": "F71 1.87, F67 1.91, F68 2.06, F69 2.07, F70 2.11, Al51 2.54, Al55 2.80, Al50 2.99, Al56 3.01", "F66": "Al62 1.73"}, "loewdin_charges_e": {"Al51": -0.14, "W65": 1.67, "F66": -0.51, "mean of all atoms": 0.05}, "work_function_eV": 5.41, "dipole_e_Å": -0.81, "other_bonds_since_the_reactants": "Al50–W65, Al50–F69, Al55–W65, Al55–F68, Al56–W65, Al56–F70 and Al62–F66 formed"}, {"state": "the path's end", "is": "a minimum", "energy_eV": -1.59, "lengths_Å": {"W65–F66": 3.68, "W65–Al51": 2.6, "F66–Al51": 3.52}, "bonded_neighbours_Å": {"Al51": "W65 2.60, 9 Al at 2.68 to 3.14", "W65": "F71 1.88, F67 1.90, F69 2.04, F68 2.04, F70 2.06, Al51 2.60, Al55 2.67, Al56 2.86, Al50 2.91", "F66": "Al62 1.68"}, "bader_charges_e": {"Al51": 0.39, "W65": 0.82, "F66": -0.9, "sum over the atoms from the gas": -3.81}, "loewdin_charges_e": {"Al51": -0.09, "W65": 1.64, "F66": -0.53, "mean of all atoms": 0.05}, "work_function_eV": 5.55, "dipole_e_Å": -0.9, "other_bonds_since_the_reactants": "Al50–W65, Al50–F69, Al55–W65, Al55–F68, Al56–W65, Al56–F70 and Al62–F66 formed"}]}, "structures": {"about": "Positions in Å of the reacting groups and the atoms that hold them, with the vacuum along +z. The slab is periodic in its plane, so two bonded atoms may be printed a cell apart. The minima and saddles are r²SCAN+rVV10's.", "the path's start": "Al50 4.30 -0.84 13.07; Al51 2.80 1.63 12.56; Al55 5.73 1.59 13.10; Al56 4.17 3.92 13.37; Al62 1.47 -0.71 13.36; W65 3.57 1.27 14.95; F66 1.95 -0.26 15.03; F67 3.81 0.98 16.82; F68 5.64 1.47 14.94; F69 4.36 -0.66 14.89; F70 4.11 3.38 15.09; F71 1.99 2.18 15.42", "the saddle": "Al50 4.28 -0.79 13.08; Al51 2.77 1.62 12.61; Al55 5.77 1.62 13.07; Al56 4.19 3.93 13.32; Al62 1.39 -0.78 13.29; W65 3.71 1.46 14.96; F66 1.79 -0.31 14.91; F67 3.87 1.03 16.81; F68 5.77 1.56 14.94; F69 4.30 -0.52 14.88; F70 4.22 3.50 15.10; F71 2.09 2.26 15.44", "the path's end": "Al50 4.24 -0.69 13.25; Al51 2.70 1.62 12.73; Al55 5.83 1.64 12.98; Al56 4.22 3.94 13.25; Al62 1.33 -0.85 13.16; W65 4.04 1.66 14.96; F66 1.35 -0.84 14.85; F67 4.41 1.56 16.82; F68 6.08 1.66 14.87; F69 4.21 -0.36 15.08; F70 4.29 3.70 15.09; F71 2.26 1.94 15.50"}, "notes_on_the_results": {"doubts": ["At the path's start W65–F66 lengthened by over a fifth already. No saddle was located for that, and one may lie higher.", "The single point of the path's start has a force of 0.37 eV/Å, where the run that made its structure had 0.01. That run had no spin, and the single point has moments."]}, "run_times": ["search for the step's paths with the learned potential PET-MAD and D3(BJ) (71 atoms): 2,230 s on 16 vCPUs (Intel Xeon).", "first guesses at the step's saddles with the learned potential PET-MAD and D3(BJ) (71 atoms): 275 s on 16 vCPUs (Intel Xeon).", "searches for saddles and their ends with a learned potential, and not DFT, 3 runs (71 atoms): 26 to 294 s each on one shared H100.", "turning groups about their bonds, with no energies: 2 s on 4 vCPUs (Intel Xeon).", "relaxations with a learned potential, and not DFT, 2 runs (71 atoms): 37 to 39 s each on one shared H100.", "checks of the proposed structures with the learned potential PET-MAD and D3(BJ), 2 runs (71 atoms): 30 to 121 s each on 8 vCPUs (AMD EPYC, Intel Xeon).", "r²SCAN+rVV10 relaxation in our DFT code, with the learned potential PET-MAD choosing the steps, 13 runs (64 to 71 atoms): 83 to 908 s each on 16 vCPUs (AMD EPYC, Intel Xeon).", "r²SCAN+rVV10 single point in our DFT code, with a search for lower electronic states, 16 runs (64 to 71 atoms): 175 to 1,269 s each on 16 vCPUs (AMD EPYC, Intel Xeon, Intel Xeon 6975P-C, Intel Xeon Platinum 8259CL).", "r²SCAN+rVV10 relaxation of a molecule in our DFT code, with the learned potential PET-MAD choosing the steps (7 atoms): 19 s on 8 vCPUs (AMD EPYC).", "r²SCAN+rVV10 single point of a molecule in our DFT code, with a search for lower electronic states (7 atoms): 31 s on 8 vCPUs (AMD EPYC).", "r²SCAN+rVV10 search for saddles and their ends in our DFT code, with the learned potential PET-MAD choosing the steps (71 atoms): 4,352 s on 16 vCPUs (Intel Xeon).", "search for the lowest product with the learned potential PET-MAD and D3(BJ) (71 atoms): 360 s on 16 vCPUs (AMD EPYC).", "rev-vdW-DF2 single point of a molecule in our DFT code, with a search for lower electronic states (7 atoms): 14 s on 8 vCPUs (AMD EPYC).", "RPBE single point of a molecule in our DFT code, with a search for lower electronic states (7 atoms): 11 s on 8 vCPUs (AMD EPYC).", "rev-vdW-DF2 single point in our DFT code, with a search for lower electronic states (64 atoms): 301 s on 16 vCPUs (Intel Xeon).", "RPBE single point in our DFT code, with a search for lower electronic states (64 atoms): 60 s on 16 vCPUs (AMD EPYC).", "rev-vdW-DF2 single points on 4 structures in our DFT code, with a search for lower electronic states (71 atoms): 953 s on 16 vCPUs (AMD EPYC).", "RPBE single points on 4 structures in our DFT code, with a search for lower electronic states (71 atoms): 533 s on 16 vCPUs (AMD EPYC).", "r²SCAN+rVV10 force constants by finite differences in our DFT code, 5 runs (64 to 71 atoms): 112 to 2,471 s each on 16 vCPUs (AMD EPYC, Intel Xeon).", "r²SCAN+rVV10 force constants by finite differences in our DFT code (7 atoms): 131 s on 8 vCPUs (AMD EPYC)."]}